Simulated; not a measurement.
{"film": "amorphous ZrSiO₄", "guest": "Cu", "charge": "+1", "method": "Plane-wave PAW DFT in our DFT code, at Γ, in fixed periodic cells with one added atom of the guest. Many starts were proposed by a learned potential, and r²SCAN found every structure here, with a cutoff of 330 eV, coarse grids and a held total spin. Energies are single points at those structures, with a free spin and the program's search for lower electronic states, in r²SCAN, r²SCAN+rVV10 and PBEsol at 570 eV, and in HSE06 and DD-PBE0 at 510 eV. (The cutoffs are smooth, and the program's warnings quote their upper ends, 10% higher.) Another method may prefer another site, spin or path than r²SCAN's. DD-PBE0 is PBE0 with 1/ε∞ of exact exchange, here 0.3. A full shell with a wide gap was tested for a magnetic state only in r²SCAN. There is no spin–orbit coupling, and no thermal or zero-point term. A cell's highest filled and lowest empty Kohn–Sham levels are given where they lie at the guest, shifted for its images, which can put them outside the gap.", "cells": "The film is modelled by 6 periodic cells, with no surface, which were chosen from 8 for a low energy, a wide gap and few dangling bonds. First the learned potential PET-MAD-S 1.6 quenched them from the melt at a median rate of about 70 K/ps, with springs to keep hot anions from pairing. r²SCAN, in an earlier build of our DFT code, then aged each by keeping whichever of over 100 local disturbances lowered it, and r²SCAN+rVV10 relaxed it to zero stress. This record uses 2 of them.", "check_against_measurements": "This film and charge haven't been checked. In the method's main check, which it missed, singly charged ions' barriers in SiO₂ and As₂Se₃ were about a quarter too low. Six looser comparisons were from 56% too low to 31% too high, and four disputed or doubtful measurements were missed by factors of 2 to 9.", "known_errors": "Cells' barriers scatter by a median 21% of their mean. A missed chain leaves a barrier too high, and a missed site too low. Searched twice as hard from another seed, 11 barriers under 2.8 eV moved by a mean of 7% (37% at worst). Higher ones are usually too high: 11 moved by a mean of 12% (39% at worst), mostly downwards. The RPA, at r²SCAN's structures, differed from 113 full shells' barriers by a mean of 4%, and VASP's r²SCAN from 14 barriers by 1%. In cells four times as large, 9 barriers at charge +1 moved by a mean of 1.4%, and 3 other saddles weren't found again. Real films have rarer and deeper traps, and other defects, than a few small cells do.", "film_alone": {"atoms_in_a_cell": {"O": 72, "Si": 18, "Zr": 18}, "density_g_per_cm3": 3.84, "r²SCAN_permittivity_at_Γ_as_a_median_of_three_cells": {"static": 10.43, "optical": 3.29}, "gap_at_Γ_eV": {"r²SCAN": 4.34, "r²SCAN+rVV10": 4.32, "PBEsol": 3.81, "HSE06": 5.51, "DD-PBE0": 6.78}}, "definitions": "A cell's barrier is the highest top on the lowest chain of hops found that takes the guest from its lowest site to a site at least 10 Å away, and counts from the lowest site. The search, in r²SCAN, pulled the guest from the low sites in many directions, ran elastic bands between some of them, converged the saddles that mattered, and relaxed to both sides of each. The other methods were run only at the first site and r²SCAN's one or two highest tops, so they can miss their own highest. It's that atom's own barrier, with no field and no other defect. The charge is the whole cell's, and the barrier has no correction for its images. The film's strain energy is that of its atoms as they stand, with the guest taken away, over the untouched film. Its lasting change compares the last site with the first, each emptied and relaxed. Two of the film's atoms count as bonded up to 0.33 Å over their covalent radii's sum, unless both are Si, Ge, B or P and they share two or more N, O or C neighbours. A bond is listed as broken or made only if their distance also changes by over 0.5 Å, and a metal's contacts with metals, Si or Ge aren't listed.", "this_charge's_mean_energy_over_the_stablest_at_mid-gap_eV": {"r²SCAN": 0.0, "HSE06": 0.0}, "mean_barrier_eV": {"r²SCAN": 1.33, "r²SCAN+rVV10": 1.33, "PBEsol": 1.32, "HSE06": 1.29, "DD-PBE0": 1.3}, "methods_spread_percent_of_r²SCAN's": 3, "methods_agree_on_the_cells'_order": true, "rates": {"about": "log₁₀ of the rate a second of such a move, from each method's mean barrier, with an assumed prefactor of 10¹³ a second, no field, and the film and the charge unchanged. An error of 0.2 eV is 1.5 powers of ten at 400 °C.", "100 °C": {"r²SCAN": -5.0, "r²SCAN+rVV10": -5.0, "PBEsol": -4.8, "HSE06": -4.4, "DD-PBE0": -4.6, "r²SCAN's_slowest_and_fastest_cells": [-7.3, -2.7]}, "400 °C": {"r²SCAN": 3.0, "r²SCAN+rVV10": 3.0, "PBEsol": 3.1, "HSE06": 3.3, "DD-PBE0": 3.3, "r²SCAN's_slowest_and_fastest_cells": [1.7, 4.3]}}, "by_cell": {"cell 1": {"search": "159 pulls and 11 bands met 58 sites and 17 converged saddles, in 5,830 force calls, of which the last 3,925 gained little or nothing.", "barrier_eV": {"r²SCAN": 1.16, "r²SCAN+rVV10": 1.18, "PBEsol": 1.29, "HSE06": 0.99, "DD-PBE0": 1.01, "RPA on r²SCAN's orbitals, at Γ only, with a screening cutoff of 400 eV": 1.06}, "r²SCAN": {"lowest_site": {"film's_bonds_changed": {"made": {"Zr–O": 1}}, "neighbours_Å": "O 1.87, O 1.88, O 2.25", "guest's_Bader_charge_e": 0.73, "cell's_moment_μB": 0, "highest_filled_level": {"over_the_film's_valence_edge_eV": 1.48, "share_on_the_guest": 0.73}, "film's_strain_energy_eV": 0.67, "atoms_within_3.6_Å_of_the_guest_xyz": "O -0.74 -1.71 -0.08; O 0.08 1.75 0.67; O 1.21 0.94 -1.65; O -2.75 0.44 0.08; Zr 1.95 2.13 -0.02; Zr -2.30 -1.36 1.31; O 1.37 -2.21 -1.49; Si 0.00 -2.84 -0.95; O -0.92 -0.07 -2.94; Zr -1.91 2.12 1.22; O -1.67 0.47 2.63; Si 0.59 0.49 -3.08; O -0.34 -2.07 2.42; O 1.98 -0.63 2.64; O 3.47 0.73 0.52"}, "highest_top": {"distance_from_the_lowest_site_Å": 7.8, "film's_bonds_changed_since_then": "none", "neighbours_Å": "O 2.04, O 2.29, O 2.35, O 2.39", "guest's_Bader_charge_e": 0.76, "cell's_moment_μB": 0, "highest_filled_level": {"over_the_film's_valence_edge_eV": 1.82, "share_on_the_guest": 0.87}, "film's_strain_energy_eV": 0.74, "atoms_within_3.6_Å_of_the_guest_xyz": "O 1.01 -1.44 1.02; O -0.31 2.27 -0.03; O -0.91 -0.10 2.16; O -2.38 0.15 -0.01; O 1.96 1.54 -1.11; Si -0.05 -1.51 2.29; Si -2.27 0.49 1.56; O 0.93 -0.23 -2.85; Si 0.88 2.79 -1.04; Si 2.29 0.30 -2.20; O 3.07 -0.64 -1.13; Si -1.78 2.96 0.37; O -2.24 2.16 1.73"}, "hops": [{"top_eV": 0.94, "neighbours_at_the_top_Å": "O 1.89, O 1.94, O 2.29, O 2.55", "next_site_eV": 0.59, "neighbours_there_Å": "O 1.88, O 1.88, O 2.15", "guest_moves_Å": 4.1, "film's_largest_move_Å": 0.2, "lesser_sites_passed": 1}, {"top_eV": 1.05, "neighbours_at_the_top_Å": "O 1.88, O 1.96, O 2.47", "next_site_eV": 0.24, "neighbours_there_Å": "O 1.89, O 1.90", "guest_moves_Å": 2.7, "film's_largest_move_Å": 0.7}, {"top_eV": 1.16, "neighbours_at_the_top_Å": "O 2.04, O 2.29, O 2.35, O 2.39", "next_site_eV": 0.9, "neighbours_there_Å": "O 1.98, O 1.98, O 2.23", "guest_moves_Å": 4.2, "film's_largest_move_Å": 0.6, "lesser_sites_passed": 2}, {"top_eV": 1.03, "neighbours_at_the_top_Å": "O 2.05, O 2.19, O 2.50, O 2.51, O 2.56", "next_site_eV": 0.67, "neighbours_there_Å": "O 1.92, O 1.94, O 2.56", "guest_moves_Å": 2.4, "film's_largest_move_Å": 0.4}], "film's_bonds_changed_at_the_end": "none", "lasting_change_in_the_film_eV": 0.0}}, "cell 2": {"search": "238 pulls and 6 bands met 66 sites and 16 converged saddles, in 6,072 force calls, of which the last 3,762 gained little or nothing.", "barrier_eV": {"r²SCAN": 1.5, "r²SCAN+rVV10": 1.49, "PBEsol": 1.35, "HSE06": 1.58, "DD-PBE0": 1.58}, "r²SCAN": {"lowest_site": {"film's_bonds_changed": "none", "neighbours_Å": "O 1.84, O 1.90", "guest's_Bader_charge_e": 0.74, "cell's_moment_μB": 0, "highest_filled_level": {"over_the_film's_valence_edge_eV": 1.34, "share_on_the_guest": 0.84}, "film's_strain_energy_eV": 0.62, "atoms_within_3.6_Å_of_the_guest_xyz": "O 0.41 0.91 1.54; O -0.23 -0.76 -1.72; Si 0.83 0.19 -2.57; O -1.50 -1.08 2.16; O 2.22 0.31 -1.85; O 1.75 2.58 -0.37; Zr -1.17 0.75 2.90; O -1.92 2.36 1.56; O 0.07 1.48 -3.15; O 3.31 0.72 1.05"}, "highest_top": {"distance_from_the_lowest_site_Å": 8.4, "film's_bonds_changed_since_then": "none", "neighbours_Å": "O 1.83, O 1.84, O 2.51", "guest's_Bader_charge_e": 0.72, "cell's_moment_μB": 0, "highest_filled_level": {"over_the_film's_valence_edge_eV": 0.84, "share_on_the_guest": 0.76}, "film's_strain_energy_eV": 0.89, "atoms_within_3.6_Å_of_the_guest_xyz": "O -1.05 -1.49 0.03; O 0.67 1.72 -0.03; O 1.76 0.10 -1.78; O -0.72 -0.65 2.46; O 1.85 -1.28 1.44; Si 1.46 1.66 -1.52; O -2.80 0.77 0.61; Zr 0.26 -2.46 1.72; Zr -1.29 2.70 -0.57; Si -1.02 -2.76 -1.00; O 0.13 2.11 -2.33; Zr -2.74 -0.88 1.55; Zr 1.20 2.59 1.86; O 2.72 1.22 1.67; O -0.30 -2.50 -2.43"}, "hops": [{"top_eV": 0.53, "neighbours_at_the_top_Å": "O 1.98, O 2.00, O 2.29", "next_site_eV": 0.32, "neighbours_there_Å": "O 1.86, O 1.87", "guest_moves_Å": 2.9, "film's_largest_move_Å": 0.2, "lesser_sites_passed": 4}, {"top_eV": 1.48, "neighbours_at_the_top_Å": "O 1.91, O 1.96, O 2.49", "next_site_eV": 0.91, "neighbours_there_Å": "O 1.93, O 1.99, O 2.25, O 2.40, O 2.50", "guest_moves_Å": 3.9, "film's_largest_move_Å": 0.3}, {"top_eV": 1.5, "neighbours_at_the_top_Å": "O 1.83, O 1.84, O 2.51", "next_site_eV": 0.75, "neighbours_there_Å": "O 1.84, O 1.86, O 2.45", "guest_moves_Å": 4.4, "film's_largest_move_Å": 0.8, "lesser_sites_passed": 2}, {"top_eV": 1.36, "neighbours_at_the_top_Å": "O 2.00, O 2.12, O 2.23", "next_site_eV": 0.0, "neighbours_there_Å": "O 1.83, O 1.89", "guest_moves_Å": 3.0, "film's_largest_move_Å": 0.8}], "film's_bonds_changed_at_the_end": {"broken": {"Zr–O": 1}}, "lasting_change_in_the_film_eV": 0.0}}}, "run_times": ["further relaxations at one charge, in r²SCAN at the searches' cutoff, in our DFT code, 2 runs (109 atoms): 1,158 to 1,238 s each on 16 vCPUs (AMD EPYC 9755, Intel Xeon).", "a stretch of the search for hops, in r²SCAN at the searches' cutoff, in our DFT code, 5 runs (109 atoms): 323 to 7,731 s each on 16 vCPUs (AMD EPYC 9755, Intel Xeon).", "bands that could complete a lower chain, in r²SCAN at the searches' cutoff, in our DFT code (109 atoms): 58 s on one H100.", "single points in r²SCAN, with the search for lower states, in our DFT code, 6 runs (108 to 109 atoms): 195 to 658 s each on 8 vCPUs (AMD EPYC, Intel Xeon).", "single points in r²SCAN, then r²SCAN+rVV10, then PBEsol, with the search for lower states, in our DFT code, 6 runs (109 atoms): 146 to 415 s each on 8 vCPUs (AMD EPYC, Intel Xeon).", "single points in HSE06, then DD-PBE0, with the search for lower states, in our DFT code, 6 runs (109 atoms): 189 to 531 s each on 16 vCPUs (AMD EPYC, Intel Xeon).", "relaxations of the film with the guest taken out, in r²SCAN at the searches' cutoff, in our DFT code, 2 runs (108 atoms): 178 to 211 s each on 4 vCPUs (Intel Xeon).", "single point with r²SCAN, then the RPA, in our DFT code, 3 runs (109 atoms): 41 to 47 s each on one H100."]}